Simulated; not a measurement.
{"formula": "Sr2Ga", "space_group": "C2/m", "property": "magnetic moments under pressure", "method": {"name": "r²SCAN+rVV10, from cells of slightly less and more volume with the shape and atoms relaxed, at 0 K", "program": "dft", "known_error": "In our tests of r²SCAN on three strongly magnetic metals, the net moment's fall with pressure was within 12% of the measured one in two of them, but three times too small in YFe₂, and in 29 crystals whose d ln m/d ln V was 1 or more, another meta-GGA found no magnetic order in half, and typically differed by a factor of two in the rest."}, "notes": ["Its molecules, chains or layers are only weakly bound to one another, so the modulus, and any slope per GPa, is rough."], "caution": "The crystal's structure or ground state is in some doubt; see the notes after the results.", "values": {"log_moment_slope_with_log_volume": -0.91, "hydrostatic_bulk_modulus_GPa": 19.8}, "structure": {"cell": {"a": 16.431, "b": 4.426, "c": 6.62, "beta": 101.14}, "sites": [["Sr", "4i", 0.0852, 0, 0.2895], ["Sr", "4i", 0.3408, 0, 0.1774], ["Ga", "4i", 0.2659, 0, 0.6181]], "relaxed_in": "r²SCAN+rVV10", "starting_structure": "a calculated one from the Alexandria database"}, "ground_state": {"method": "r²SCAN+rVV10", "program": "dft", "energy_above_hull_meV_per_atom": 8, "magnetic_order": "antiferromagnetic"}, "notes_on_the_results": {"notes": ["With 2% less and more volume (steps of 0.02 in ln V), and the shape and atoms relaxed, in the same magnetic order, the pressure changes by +0.41 and −0.38 GPa, which is a bulk modulus of 19.8 GPa. Each 1% of volume changes a by 0.40%, b by 0.23% and c by 0.38%, and the angles too.", "The integral of the spin density's size, which is 0.32 μB per atom, changes by +1.89% when squeezed and by −1.77% when stretched, so d ln m/d ln V is −0.91.", "The remaining notes are on the crystal's structure and ground state.", "Only some starts reach its moments, and DFT often gives such a metal moments that the real one lacks, so this one's may not be real."]}, "run_times": {"this_property": ["r²SCAN+rVV10 relaxation in a fixed cell, 9 runs (12 atoms, 192 k-points, spin-polarised): from 20 s (1 step) to 63 s (3 steps) on 16 vCPUs, summing to 5.9 min."]}}